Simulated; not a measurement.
{"reaction": "[Au(CH₃N₅)(OH)(H₂O)₂]²⁺ ⇌ [Au(CH₃N₅)(OH)₂(H₂O)]⁺ + H⁺", "what": "Loss of a proton from Au(III) with 1 × 5-aminotetrazolate, at a net charge of +2", "ligand": {"name": "5-aminotetrazolate", "as_a_neutral_molecule": "CH₃N₅", "SMILES_without_its_movable_protons,_and_with_its_donors_numbered": "Nc1[n-:1][n:2][n:3][n:4]1"}, "about": "An equilibrium in water at 25 °C and infinite dilution, of the sort that decides what wet etches, cleans and polishes dissolve and keep in solution. A complex here has one central atom, and is given in its lowest form found, with whatever number of bound waters that has. Ions and ligands are crossed to fill series, so many of these species would really precipitate, polymerise or react further, or form too slowly to be seen, and none of that is considered.", "series": ["Loss of a proton from M(III) with 1 × 5-aminotetrazolate, at a net charge of +2", "Loss of a proton from Au(III) with 1 × L, at a net charge of +2", "Loss of a proton from Au(III) with n × 5-aminotetrazolate, at a net charge of +3 − n", "Loss of a proton from Au(III) with 1 × 5-aminotetrazolate, at a net charge of q"], "method": {"solvent": "There are two models of the water, both inside a continuum. The fuller one gives each solute 12 explicit outer waters, beyond any that are bound to its centre. The other has no outer waters. The continuum has no hydrogen bonds, and hydrates small or highly charged ions too weakly, so without outer waters a reaction that neutralises charge is often too favourable by many powers of ten.", "structures": "The learned potential OrbMol-v2, with a cheap continuum and corrections from DFT, searched the number of bound waters, the donors, the protons' places, the shape and the conformation. The lowest forms were then relaxed in B3LYP-D4 by PySCF, in C-PCM water with SMD's radii, with def2-SVP on H to F, def2-TZVP on heavier atoms (less the main groups' f functions), and diffuse functions on N, chalcogens and halogens. They were ranked by their free energy in ωB97M-V, the main method, less 8 kJ/mol for each bound water, which is our estimate of its gain from outer waters. The lowest was given outer waters, as were any close second and any likely form with one or two more bound waters, which may last only among outer ones. The lowest of those was then taken, by that method and the potential's vibrations, or by DFT's own where those were in doubt. It's used in every method. The model with no outer waters uses the form from which that cluster was begun, which needn't be its own lowest. Except under its clusters, a species is described below as it is with no outer waters.", "outer_waters": "The learned potential searched about 250 arrangements of the outer waters on that form, and B3LYP-D4 relaxed the whole of the likeliest cluster in which the solute keeps its protons and ligands. Its vibrations are from one-sided differences of DFT's forces, less the potential's estimate of their anharmonic error. A solute X has the chemical potential of X(H₂O)₁₂, less that of (H₂O)₁₂ at a twelfth of the liquid's concentration. One minimum so stands for the liquid's many arrangements. Bound waters may come off as it relaxes, which leaves more than 12 outer ones, and those further ones are subtracted at water's own chemical potential. The solute's conformation isn't searched again among the waters, so it may keep an inner hydrogen bond that they would really open. A free ligand, or an ion with only water's ligands, usually has the mean of two or three independent searches. Any CCSD(T) value with outer waters is ωB97M-V's, plus what CCSD(T) changes in the reaction without them, in which each proton is for this counted as H₃O⁺ less H₂O. There is none if a species has another form among the waters.", "free_energies": "All methods share the terms for nuclear motion: a rigid rotor with B3LYP-D4's unscaled harmonic vibrations, from differences of its forces, with Grimme's free-rotor entropy for modes under about 100 cm⁻¹. Small imaginary wavenumbers, which waters' nearly free turns often give, count as real. The terms include the spin's multiplicity and the symmetry number, which for a complex and its clusters is that of its donors on the nearest ideal polyhedron, halved if it's chiral and its ligand isn't. A linear complex has the whole molecule's, if that is larger. Other forms, conformers and orbital degeneracy aren't counted. Solutes are at 1 mol/L, and water is the pure liquid.", "energies": "Final energies are single points by PySCF, in the def2-TZVPD basis with density fitting, in SMD's continuum of water at 25 °C, with SMD18's radii for Br and I and at least 2 Å for each metal. Elements past Kr have def2's scalar-relativistic core potentials, and there is no other relativity, no spin–orbit coupling and no counterpoise correction. The second continuum is C-PCM, with 1.2 times the van der Waals radii (1.32 Å for H, and at least 2.4 Å for metals) and no surface tensions. The values in a vacuum are on the same structures. There most ions with two or more negative charges don't bind their last electrons, which only the basis holds in. CCSD(T) is a composite estimate of its basis limit in a vacuum, with ωB97M-V's solvation energy added: Hartree–Fock in quadruple zeta, MP2's correlation extrapolated from triple and quadruple zeta (both by PySCF), and Psi4's DLPNO-CCSD(T) less its local MP2 in triple zeta, with its normal cut-offs, but for a tight one on pairs and looser ones on triples. The bases are jun-cc-pV(n+d)Z for H, B to F and Al to Cl, cc-pwCVnZ for the d block, and aug-cc-pwCVnZ less its highest diffuse shell for the heavier p block, with core potentials from Cu on. The d block's outer cores and the heavier p block's d shells are correlated, and other cores are frozen. On 14 small reactions of ours, the local approximation was 0.014 eV (0.6% of their mean size) from canonical CCSD(T) on average, and at most 0.04 eV (3%), and bound every complex a little too weakly.", "water": "With outer waters, a water molecule's chemical potential is the step from (H₂O)₁₂ to (H₂O)₁₃, by the means of about 16 searches of each. Without them, it's that of one molecule in the continuum, at 55.34 mol/L.", "protons": "With outer waters, the proton's chemical potential is calculated, as the step from (H₂O)₁₂ to H⁺(H₂O)₁₂. Without them it isn't calculated: its hydration free energy is −1112.5 kJ/mol, which Tissandier and colleagues derived from measurements (as given by Kelly, Cramer and Truhlar, J. Phys. Chem. B 111, 408).", "properties": "Charges, spins and Wiberg's bond orders are of ωB97M-V's orbitals in SMD, in intrinsic atomic orbitals that are built on the free atoms' Hartree–Fock orbitals. The frontier levels are that calculation's too, where the lowest empty one is often a diffuse state, and the dipole is about the centre of mass.", "tests": "Of 464 species that were searched again with twice the starts, 13 came out over 14 kJ/mol lower with outer waters, which is 2.5 powers of ten in a constant, and 13 as much higher. The largest fall was 25 kJ/mol. Of 925 searches of outer waters on ions that had several, 1 ended over 25 kJ/mol above their middle one, or the lower of two. Such a stray is left out, but wouldn't be noticed in a complex with a ligand, which nearly always has only one. In 189 reactions with no outer waters, ωB97M-V/def2-QZVPPD was 2.9 kJ/mol from the main method on average (4.2% of their free energies' mean size). In 189 reactions with no outer waters, ωB97M-V by Psi4 was 0.9 kJ/mol from the main method on average (1.3% of their free energies' mean size).", "runs": "The runs below include those on rival forms, whose warnings needn't apply to the forms that are used."}, "results": [{"model": "with 12 outer waters", "equation": "[Au(CH₃N₅)(OH)(H₂O)₂]²⁺ ⇌ [Au(CH₃N₅)(OH)₂(H₂O)]⁺ + H⁺", "known_error": "Against 183 pKa values of complexes and oxoacids that were measured, or follow from measured constants, ωB97M-V's values with 12 outer waters were 1.6 powers of ten off on average (26% of their mean size), with a mean error of −0.3. The other methods' average misses were: PBE0-D3(BJ) 2.2, r²SCAN-D4 2.6, CCSD(T) 2.1 (on 81). Between like-charged cases that differ only in the ion or the ligand, the 1548 changes were off by 55% of their measured mean size, and 90% of the 1221 of a power of ten or more had the right sign. Within one oxidation state, the 563 changes were off by 80% of their measured mean size, and 85% of the 362 of a power of ten or more had the right sign. The check of ωB97M-V, whose marks were 2 powers of ten, 50% and 85%, was missed. For the 27 with this case's charges, the mean error was −0.4, with a standard deviation of 1.6. Too few have this ion or this ligand to give an error for those.", "scatter": "Independent searches of one solute's outer waters scatter by about 6 kJ/mol, which here is a standard deviation of about 1.4 in the value.", "pKa": {"ωB97M-V": -1.0, "PBE0-D3(BJ)": -1.0, "r²SCAN-D4": -1.9, "CCSD(T)": -1.9}, "agreement": "The 4 methods agree in sign, and span 0.9, or 90% of ωB97M-V's value. They share the structures and the model of the water, whose errors aren't in that spread."}, {"model": "with no outer waters", "equation": "[Au(CH₃N₅)(OH)(H₂O)₂]²⁺ ⇌ [Au(CH₃N₅)(OH)₂(H₂O)]⁺ + H⁺", "known_error": "Against 184 pKa values of complexes and oxoacids that were measured, or follow from measured constants, ωB97M-V's values with no outer waters were 3.7 powers of ten off on average (61% of their mean size), with a mean error of −1.6. The other methods' average misses were: PBE0-D3(BJ) 3.7, r²SCAN-D4 3.6, LC-ωPBE-D3(BJ) 3.8, CCSD(T) 4.3 (on 98). Between like-charged cases that differ only in the ion or the ligand, the 1583 changes were off by 91% of their measured mean size, and 87% of the 1256 of a power of ten or more had the right sign. Within one oxidation state, the 564 changes were off by 118% of their measured mean size, and 85% of the 363 of a power of ten or more had the right sign. The check of ωB97M-V, whose marks were 2 powers of ten, 50% and 85%, was missed. For the 27 with this case's charges, the mean error was −3.1, with a standard deviation of 2.6. Too few have this ion or this ligand to give an error for those.", "pKa": {"ωB97M-V": -9.6, "PBE0-D3(BJ)": -7.6, "r²SCAN-D4": -9.1, "LC-ωPBE-D3(BJ)": -6.9, "CCSD(T)": -8.9}, "agreement": "The 5 methods agree in sign, and span 2.7, or 28% of ωB97M-V's value. They share the structures and the model of the water, whose errors aren't in that spread.", "in_another_continuum": {"ωB97M-V in C-PCM": -15.3}}], "free_energy's_parts_kJ_per_mol": {"ωB97M-V energy in a vacuum": 511.8, "ωB97M-V SMD solvation": 598.8, "the protons' cited hydration": -1112.5, "B3LYP-D4 nuclear motion, with spin and symmetry": -53.0, "total with no outer waters": -54.9, "ωB97M-V change to the model with outer waters": 49.2, "total with 12 outer waters": -5.8}, "species": [{"species": "[Au(CH₃N₅)(OH)(H₂O)₂]²⁺", "spin": "singlet", "spins_tried": ["singlet"], "coordination_number": 4, "shape": "square planar", "opposite_each_other": ["H₂O and OH", "H₂O and ring N (like atom 1) of CH₃N₅"], "bonds_to_the_centre": [{"donor": "ring N (like atom 1) of CH₃N₅", "B3LYP-D4_lengths_Å": [1.993], "ωB97M-V_bond_orders": [0.48]}, {"donor": "OH", "B3LYP-D4_lengths_Å": [1.95], "ωB97M-V_bond_orders": [0.61]}, {"donor": "H₂O", "B3LYP-D4_lengths_Å": [2.043, 2.074], "ωB97M-V_bond_orders": [0.32, 0.28]}], "ωB97M-V_charges_e": {"Au": 1.5, "CH₃N₅": 0.4, "OH": -0.39, "H₂O, on average": 0.24}, "the_ligands'_movable_protons_are_on": {"ring N (like atom 1)": 1}, "most_positive_proton": {"on": "O", "ωB97M-V_charge_e": 0.471, "B3LYP-D4_bond_length_Å": 0.979}, "ωB97M-V_levels_eV": {"highest filled": -10.268, "lowest empty": -1.924}, "ωB97M-V_dipole_D": 4.7, "ωB97M-V_SMD_solvation_energy_kJ_per_mol": -907.0, "CCSD_T1_diagnostic": 0.0161, "B3LYP-D4_zero_point_energy_kJ_per_mol": 345.9, "symmetry_number": 1, "searched": {"relaxations by the learned potential": 220, "constitutions ranked by DFT": 17, "forms that DFT began to relax": 8}, "B3LYP-D4_harmonic_wavenumbers_cm⁻¹": "40 90 131 148 164 182 205 219 227 238 276 285 315 376 458 467 481 594 606 623 669 712 732 736 770 869 894 1028 1062 1065 1075 1157 1204 1372 1481 1510 1532 1578 1587 1726 3429 3555 3560 3628 3642 3702 3710 3713", "B3LYP-D4_atoms_Å": "Au 0.000 0.000 0.000; N 1.223 -3.217 0.848; C 1.225 -2.793 -0.398; N 0.806 -1.597 -0.879; N 0.975 -1.584 -2.226; N 1.469 -2.687 -2.600; N 1.638 -3.453 -1.503; H 0.909 -2.566 1.573; H 1.565 -4.147 1.078; O 0.367 -0.703 1.782; O -0.527 0.727 -1.869; O -0.867 1.634 0.867; H 2.028 -4.396 -1.569; H 1.184 -0.257 2.079; H -0.051 0.227 -2.570; H -0.304 1.672 -1.989; H -0.911 1.530 1.840; H -0.364 2.457 0.699", "its_clusters_with_outer_waters": [{"hydrogen_bonds_given_to_the_outer_waters": 6, "hydrogen_bonds_taken_from_them": 1, "ωB97M-V_charge_on_them_e": 0.63, "B3LYP-D4_bonds_to_the_centre_Å": {"ring N (like atom 1) of CH₃N₅": [2.007], "OH": [1.971], "H₂O": [1.997, 2.033]}, "ωB97M-V_chemical_potential_less_that_with_no_outer_waters_kJ_per_mol": -67.3}], "the_first_cluster's_B3LYP-D4_atoms_Å": "Au 0.000 0.000 0.000; N 2.356 -2.563 0.056; C 1.217 -2.732 -0.599; N 0.178 -1.869 -0.710; N -0.775 -2.437 -1.491; N -0.376 -3.585 -1.860; N 0.847 -3.800 -1.332; H 2.384 -1.799 0.733; H 3.024 -3.345 0.127; O 1.019 -0.541 1.598; O -1.084 0.513 -1.641; O -0.152 1.883 0.647; H 1.390 -4.700 -1.488; H 1.512 0.248 1.884; H -0.446 0.603 -2.436; H -1.558 1.404 -1.511; H -0.404 1.980 1.625; H 0.678 2.448 0.342; O -0.115 4.297 -2.048; H -0.941 3.843 -1.749; H -0.297 5.247 -1.992; O 0.640 0.724 -3.533; H 0.589 1.618 -3.977; H 0.602 0.058 -4.236; O 2.774 1.048 -1.765; H 2.867 0.259 -1.208; H 2.059 0.825 -2.404; O 4.149 -4.818 0.152; H 5.064 -4.645 -0.184; H 4.265 -5.252 1.011; O -0.927 -0.572 3.562; H -0.189 -0.686 2.915; H -0.563 -0.839 4.420; O -2.301 2.785 -1.303; H -3.080 2.901 -1.870; H -2.628 2.865 -0.365; O -1.170 2.049 3.009; H -0.783 2.618 3.691; H -1.121 1.115 3.353; O 1.743 3.165 -0.353; H 1.192 3.661 -1.006; H 2.175 2.438 -0.872; O 2.365 -6.010 -1.532; H 3.104 -5.681 -0.959; H 2.762 -6.170 -2.402; O 0.546 3.214 -4.474; H -0.161 3.390 -5.114; H 0.275 3.687 -3.648; O -3.160 3.020 1.254; H -2.545 2.653 1.925; H -4.011 2.587 1.424; O 6.670 -4.329 -0.791; H 6.843 -3.384 -0.928; H 6.832 -4.734 -1.658"}, {"species": "[Au(CH₃N₅)(OH)₂(H₂O)]⁺", "spin": "singlet", "spins_tried": ["singlet"], "coordination_number": 4, "shape": "square planar", "opposite_each_other": ["H₂O and OH", "OH and ring N (like atom 1) of CH₃N₅"], "bonds_to_the_centre": [{"donor": "ring N (like atom 1) of CH₃N₅", "B3LYP-D4_lengths_Å": [2.046], "ωB97M-V_bond_orders": [0.36]}, {"donor": "OH", "B3LYP-D4_lengths_Å": [1.961, 1.961], "ωB97M-V_bond_orders": [0.52, 0.57]}, {"donor": "H₂O", "B3LYP-D4_lengths_Å": [2.082], "ωB97M-V_bond_orders": [0.27]}], "ωB97M-V_charges_e": {"Au": 1.47, "CH₃N₅": 0.29, "OH, on average": -0.48, "H₂O": 0.2}, "the_ligands'_movable_protons_are_on": {"ring N (like atom 1)": 1}, "most_positive_proton": {"on": "O", "ωB97M-V_charge_e": 0.461, "B3LYP-D4_bond_length_Å": 0.977}, "ωB97M-V_levels_eV": {"highest filled": -9.928, "lowest empty": -1.06}, "ωB97M-V_dipole_D": 8.72, "ωB97M-V_SMD_solvation_energy_kJ_per_mol": -308.2, "CCSD_T1_diagnostic": 0.0168, "B3LYP-D4_zero_point_energy_kJ_per_mol": 311.8, "symmetry_number": 1, "searched": {"relaxations by the learned potential": 220, "constitutions ranked by DFT": 15, "forms that DFT began to relax": 9}, "B3LYP-D4_harmonic_wavenumbers_cm⁻¹": "21 84 118 134 165 183 207 218 238 247 256 312 325 368 439 462 591 592 601 610 672 698 741 772 860 1011 1039 1073 1076 1107 1156 1203 1367 1482 1503 1535 1566 1718 3400 3563 3568 3636 3723 3741 3754", "B3LYP-D4_atoms_Å": "Au 0.000 0.000 0.000; N 0.107 -3.532 -0.433; C -0.775 -2.997 0.390; N -0.953 -1.686 0.661; N -1.960 -1.571 1.560; N -2.409 -2.719 1.858; N -1.699 -3.624 1.152; H 0.716 -2.891 -0.953; H 0.153 -4.539 -0.562; O 1.029 -1.029 -1.315; O 0.864 1.679 -0.529; O -1.099 1.090 1.393; H 1.951 -0.728 -1.240; H -1.551 1.857 0.992; H 1.248 1.553 -1.414; H -1.887 -4.626 1.231; H -1.797 0.517 1.782", "its_clusters_with_outer_waters": [{"hydrogen_bonds_given_to_the_outer_waters": 5, "hydrogen_bonds_taken_from_them": 2, "ωB97M-V_charge_on_them_e": 0.33, "B3LYP-D4_bonds_to_the_centre_Å": {"ring N (like atom 1) of CH₃N₅": [2.041], "OH": [1.97, 1.973], "H₂O": [2.041]}, "ωB97M-V_chemical_potential_less_that_with_no_outer_waters_kJ_per_mol": -25.2}], "the_first_cluster's_B3LYP-D4_atoms_Å": "Au 0.000 0.000 0.000; N 1.227 -3.293 0.144; C -0.067 -3.087 -0.069; N -0.723 -1.905 -0.122; N -2.037 -2.160 -0.343; N -2.214 -3.418 -0.417; N -1.019 -4.022 -0.251; H 1.845 -2.485 0.069; H 1.607 -4.245 0.081; O 1.753 -0.633 -0.649; O 0.776 1.808 0.097; O -1.840 0.606 0.642; H 2.319 0.159 -0.638; H -1.868 1.554 1.036; H 0.466 2.278 -0.716; H -0.904 -5.084 -0.275; H -2.436 0.651 -0.184; O -1.058 0.622 -3.353; H -0.365 -0.078 -3.267; H -0.641 1.470 -3.081; O -0.223 3.009 -2.192; H 0.239 3.751 -2.611; H -1.093 3.364 -1.885; O 0.472 3.597 2.063; H 0.772 3.240 2.912; H 0.655 2.883 1.395; O -0.551 -6.652 -0.308; H -0.908 -7.098 0.497; H 0.423 -6.604 -0.183; O 0.888 -1.343 -3.178; H 0.472 -2.210 -3.054; H 1.302 -1.138 -2.306; O -4.954 -0.642 -2.890; H -4.374 -0.565 -3.688; H -4.920 -1.579 -2.642; O -3.117 0.895 -1.574; H -3.865 0.337 -1.900; H -2.378 0.721 -2.211; O 2.165 -6.061 -0.038; H 2.649 -6.404 0.731; H 2.719 -6.291 -0.802; O -2.700 3.567 -1.156; H -3.326 4.196 -1.544; H -3.047 2.666 -1.366; O -2.144 3.004 1.517; H -2.350 3.411 0.646; H -1.255 3.348 1.778; O -3.209 -0.101 -4.951; H -2.397 0.176 -4.465; H -2.924 -0.823 -5.531; O -1.695 -7.850 1.905; H -1.450 -8.780 2.035; H -1.464 -7.418 2.743"}], "run_times": ["a search by a learned potential (OrbMol-v2, with a cheap continuum), with single points and forces by B3LYP-D4 in C-PCM water in PySCF, 2 runs (20 to 21 atoms): 347 to 505 s each on 16 vCPUs (AMD EPYC).", "relaxation of the likeliest forms by B3LYP-D4 in C-PCM water, in PySCF, 2 runs (17 to 18 atoms): 408 to 696 s each on 8 vCPUs (AMD EPYC).", "a search by a learned potential (OrbMol-v2, with a cheap continuum), with single points by B3LYP-D4 in C-PCM water in PySCF (3 atoms): 18 s on 8 vCPUs (AMD EPYC).", "relaxation of the likeliest forms by B3LYP-D4 in C-PCM water, in PySCF (3 atoms): 17 s on 4 vCPUs (AMD EPYC).", "vibrations by B3LYP-D4 in C-PCM water, in PySCF (3 atoms): 5 s on 4 vCPUs (AMD EPYC).", "def2-TZVPD single points in PySCF, in four functionals in SMD water, and in ωB97M-V also in C-PCM and a vacuum, 8 runs (3 to 18 atoms): 11 to 774 s each on 4 vCPUs (AMD EPYC).", "vibrations by B3LYP-D4 in C-PCM water, in PySCF, 2 runs (17 to 18 atoms): 347 to 393 s each on 16 vCPUs (AMD EPYC, Intel Xeon).", "a search of outer waters by a learned potential (OrbMol-v2, with a cheap continuum), 2 runs (53 to 54 atoms): 691 to 1,049 s each on 32 vCPUs (Intel Xeon).", "relaxation with outer waters by B3LYP-D4 in C-PCM water, in PySCF, 2 runs (53 to 54 atoms): 916 to 1,036 s each on 16 vCPUs (AMD EPYC, Intel Xeon).", "vibrations with outer waters by B3LYP-D4 in C-PCM water, in PySCF, 4 runs (53 to 54 atoms): 2,173 to 2,388 s each on 32 vCPUs (AMD EPYC, Intel Xeon).", "def2-TZVPD single points in PySCF, in three functionals in SMD water, 2 runs (53 to 54 atoms): 980 to 1,012 s each on 32 vCPUs (AMD EPYC, Intel Xeon)."]}